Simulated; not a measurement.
{"formula": "BaAu2In3", "space_group": "C2/m", "property": "electric field gradients and quadrupole couplings", "method": {"name": "r²SCAN", "program": "dft", "known_error": "These runs use's own PAW data, which differ from the ground state's."}, "notes": ["The gradients are for atoms at rest. Vzz is the tensor's principal value of largest size. A coupling is the size of eQVzz/h, for the isotope's tabulated quadrupole moment Q (Stone, IAEA, INDC(NDS)-0833, 2021). A site's number counts its element's sites in the structure's order.", "Spin–orbit coupling is left out, which can move the gradients at and beside Au and In. In our tests it moved some heavy elements' by next to nothing, and Bi's in Bi₂Se₃ by over half."], "caution": "Some of these results are doubtful; see the notes after them.", "values": {"sites": {"Ba1": {"Vzz_1e21_V_per_m2": 4.06, "asymmetry": 0.58, "isotope": "137Ba", "quadrupole_coupling_size_MHz": 23.1, "highest_NQR_line_MHz": 12.2}, "Ba2": {"Vzz_1e21_V_per_m2": -3.34, "asymmetry": 0.75, "isotope": "137Ba", "quadrupole_coupling_size_MHz": 19.0, "highest_NQR_line_MHz": 10.4}, "Au1": {"Vzz_1e21_V_per_m2": 10.9, "asymmetry": 0.02, "Vzz_axis": "at 48° to its shortest bond (to In)", "isotope": "197Au", "quadrupole_coupling_size_MHz": 144, "highest_NQR_line_MHz": 71.9}, "Au2": {"Vzz_1e21_V_per_m2": -2.73, "asymmetry": 0.22, "Vzz_axis": "at 90° to its shortest bond (to In)", "isotope": "197Au", "quadrupole_coupling_size_MHz": 36.1, "highest_NQR_line_MHz": 18.2}, "Au3": {"Vzz_1e21_V_per_m2": -11.4, "asymmetry": 0.15, "Vzz_axis": "at 27° to its shortest bond (to In)", "isotope": "197Au", "quadrupole_coupling_size_MHz": 150, "highest_NQR_line_MHz": 75.4}, "In1": {"Vzz_1e21_V_per_m2": -9.27, "asymmetry": 0.15, "isotope": "115In", "quadrupole_coupling_size_MHz": 173, "highest_NQR_line_MHz": 28.8}, "In2": {"Vzz_1e21_V_per_m2": 7.13, "asymmetry": 0.56, "isotope": "115In", "quadrupole_coupling_size_MHz": 133, "highest_NQR_line_MHz": 21.6}, "In3": {"Vzz_1e21_V_per_m2": -5.36, "asymmetry": 0.09, "isotope": "115In", "quadrupole_coupling_size_MHz": 100.0, "highest_NQR_line_MHz": 16.6}, "In4": {"Vzz_1e21_V_per_m2": -4.06, "asymmetry": 0.85, "isotope": "115In", "quadrupole_coupling_size_MHz": 75.8, "highest_NQR_line_MHz": 11.9}, "In5": {"Vzz_1e21_V_per_m2": 5.11, "asymmetry": 0.47, "isotope": "115In", "quadrupole_coupling_size_MHz": 95.4, "highest_NQR_line_MHz": 15.6}}}, "structure": {"cell": {"a": 18.429, "b": 4.577, "c": 11.418, "beta": 104.98}, "sites": [["Ba", "2a", 0, 0, 0], ["Ba", "4i", 0.1562, 0, 0.7047], ["Au", "4i", 0.2001, 0, 0.1238], ["Au", "4i", 0.3531, 0, 0.5359], ["Au", "4i", 0.4706, 0, 0.2098], ["In", "2d", 0, 0.5, 0.5], ["In", "4i", 0.0424, 0, 0.351], ["In", "4i", 0.212, 0, 0.3806], ["In", "4i", 0.3291, 0, 0.0341], ["In", "4i", 0.3745, 0, 0.7949]], "relaxed_in": "r²SCAN", "starting_structure": "a calculated one from the Alexandria database"}, "ground_state": {"method": "r²SCAN", "program": "dft", "energy_above_hull_meV_per_atom": 26, "magnetic_order": "none"}, "notes_on_the_results": {"notes": ["At Au2, a coarser mesh of k-points changes the gradient by 12%.", "At Au3, a coarser mesh of k-points changes the gradient by 5%.", "By Löwdin's projections in the DFT code, Au1's d orbitals hold 9.65 electrons, and dxy + dx²−y² − (dxz + dyz)/2 − dz² is −0.04, with z along the axis of Vzz; Au2's d orbitals hold 9.63 electrons, and dxy + dx²−y² − (dxz + dyz)/2 − dz² is −0.01, with z along the axis of Vzz; Au3's d orbitals hold 9.67 electrons, and dxy + dx²−y² − (dxz + dyz)/2 − dz² is +0.02, with z along the axis of Vzz. These counts move charge from anions to cations, so they compare only between sites with like neighbours, and to about 0.03 electron. A positive imbalance makes Vzz more positive, but uneven p orbitals, which aren't counted, often outweigh it.", "The gradient at Au1, Au2 and Au3 is less sure than the known error says. Those of linear gold(I) were 11 to 38% too small, and those of square-planar gold(III) up to 1.9 mm/s off, most of all where the measured one is near zero.", "At Ba1, Ba2, In1, In2, In3, In4 and In5, a coarser mesh of k-points may change the gradient by up to a quarter, or by 0.04 × 10²¹ V/m² where it is small.", "Where the asymmetry is near 1, Vzz's sign and axis say little."]}, "run_times": {"this_property": ["r²SCAN single point with electric field gradients (18 atoms, 480 k-points): 86 s on 16 vCPUs (Intel Xeon).", "r²SCAN single point with electric field gradients on a coarser k-mesh as a check (18 atoms, 240 k-points): 2.9 min on 4 vCPUs (Intel Xeon).", "r²SCAN single point (18 atoms, 240 k-points): 33 s on 16 vCPUs (AMD EPYC).", "Together these used 43 vCPU-minutes."]}}